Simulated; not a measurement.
{"formula": "Cu2ZnGeSe4", "space_group": "I-4", "property": "dielectric response", "method": {"name": "r²SCAN perturbation theory, at 0 K", "program": "dft"}, "notes": ["In our tests on crystals that have gaps under 1.5 eV and no Pb or Bi, the electronic permittivity was up to 40% off.", "Our six compounds of Cu had electronic permittivities 15 to 38% too high.", "The indices and the reflectance, at normal incidence, hold well below the gap and above the vibrations, and the polarisability is by Clausius and Mossotti's relation. A single permittivity is a mean over directions, and the single index and the reflectance follow from the mean electronic permittivity. The principal indices are listed lowest first, and the birefringence is their spread.", "Tensors have x along a and y in the plane of a and b, and a Born tensor is that of the atom at its site's listed position, with a row for each direction of the field. An element's sites are numbered in the structure's order.", "The listed frequencies are harmonic, at Γ and transverse, with each degenerate set given once. Stability away from Γ wasn't calculated.", "The static permittivity is for a cell that keeps its shape, so it leaves out any part from a piezoelectric strain.", "The remaining notes are on the crystal's structure and ground state.", "r²SCAN puts Cu's and Ag's filled d levels too high, so such a compound's gap is typically 0.6 to 1.1 eV too narrow, and can close."], "caution": "Some of these results are doubtful; see the notes after them.", "values": {"static_permittivity": 14.1, "electronic_permittivity": 11.8, "ionic_permittivity": 2.24, "refractive_index": 3.44, "principal_refractive_indices": [3.422, 3.422, 3.47], "birefringence": 0.048, "reflectance_below_the_gap": 0.302, "electronic_polarisability_Å3_per_formula_unit": 32.6, "static_permittivity_tensor": [[13.8, 0, 0], [0, 13.8, 0], [0, 0, 14.6]], "electronic_permittivity_tensor": [[11.7, 0, 0], [0, 11.7, 0], [0, 0, 12.0]], "born_charges_e": [{"site": "Cu1", "mean": 0.91, "tensor": [[0.92, -0.44, 0], [0.44, 0.92, 0], [0, 0, 0.88]]}, {"site": "Cu2", "mean": 0.91, "tensor": [[0.89, 0.05, 0], [-0.05, 0.89, 0], [0, 0, 0.96]]}, {"site": "Zn", "mean": 2.14, "tensor": [[2.05, -0.37, 0], [0.37, 2.05, 0], [0, 0, 2.34]]}, {"site": "Ge", "mean": 2.71, "tensor": [[2.67, -0.01, 0], [0.01, 2.67, 0], [0, 0, 2.78]]}, {"site": "Se", "mean": -1.67, "tensor": [[-1.37, 0.41, -0.05], [0.02, -1.89, 0.71], [0.13, 0.66, -1.74]]}], "infrared_active_frequencies_cm-1": [62, 79, 93, 94, 151, 168, 185, 191, 211, 224, 250, 256], "permittivity_that_each_adds": [0.01, 0.03, 0.0, 0.06, 0.09, 0.05, 0.39, 0.25, 0.43, 0.14, 0.56, 0.23], "other_optical_frequencies_cm-1": [177, 180, 196], "highest_polar_longitudinal_frequency_cm-1": 265}, "structure": {"cell": {"a": 5.599, "c": 11.109}, "sites": [["Cu", "2a", 0, 0, 0], ["Cu", "2c", 0, 0.5, 0.25], ["Zn", "2b", 0, 0, 0.5], ["Ge", "2d", 0, 0.5, 0.75], ["Se", "8g", 0.2462, 0.2452, 0.1256]], "relaxed_in": "r²SCAN", "starting_structure": "a calculated one from the Open Quantum Materials Database"}, "ground_state": {"method": "r²SCAN", "program": "dft", "energy_above_hull_meV_per_atom": 3, "magnetic_order": "none"}, "notes_on_the_results": {"notes": ["The k-mesh may be coarse for the vibrations. It wasn't refined further, since a small error in their forces would change the static permittivity by under 4%.", "The least direct gap is only 0.31 eV in r²SCAN, whose gaps are usually too narrow, so the electronic permittivity and the figures that follow from it may be too large. In our tests r²SCAN's ε∞ was 7% above measurement in GaAs, but 29% in Cu₂O, whose band edge has d states.", "Of the 2.24 that the ions add to the mean permittivity, 0.56 comes from the vibration at 250 cm⁻¹ (kinetic energy 60% Ge and 39% Se), 0.43 from that at 211 cm⁻¹ (55% Se and 43% Zn) and 0.39 from that at 185 cm⁻¹ (55% Se, 34% Cu and 11% Zn). The polar vibrations' mean frequency, weighted by what each adds and taken over inverse squares, is 198 cm⁻¹. That leaves out those under 94 cm⁻¹, which together add only 0.04.", "The lowest optical vibration's kinetic energy is 50% Cu, 38% Se and 10% Zn, and the highest one's 59% Ge and 39% Se."], "on_the_method": {"known_error": "In our tests against measurements, in r²SCAN, electronic permittivities over 5, in transition metals' compounds, were typically 16% too high (12 crystals), and static ones under 20 in those compounds were 13% off (10, mostly measured at room temperature)."}}, "run_times": {"this_property": ["r²SCAN DFPT Γ-point phonons, permittivity and Born charges with their ground state (8 atoms, 245 k-points, further k-points of its own for the field's response): 1.8 min on 16 vCPUs (AMD EPYC)."]}}